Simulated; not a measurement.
{"formula": "C12H8Br2O2S", "space_group": "C2/c", "property": "electric field gradients and quadrupole couplings", "method": {"name": "r²SCAN+rVV10", "program": "dft", "known_error": "In our tests on 74 crystals, 83 quadrupole couplings of various elements lay typically 10% from the measured ones, and within 25% four times in five, though small ones can be far off."}, "notes": ["The gradients are for atoms at rest. Vzz is the tensor's principal value of largest size. A coupling is the size of eQVzz/h, for the isotope's tabulated quadrupole moment Q (Stone, IAEA, INDC(NDS)-0833, 2021). A site's number counts its element's sites in the structure's order.", "Our tests had no ²H. Where water or a CH₃, NH₃ or NH₄ group turns, a measured coupling is an average, and can be far smaller.", "The remaining notes are on the crystal's structure and ground state.", "In a crystal of molecules, the gap in r²SCAN+rVV10 was typically 35 to 45% narrower than by G₀W₀ in our tests."], "caution": "Some of these results are doubtful; see the notes after them.", "values": {"sites": {"C1": {"Vzz_1e21_V_per_m2": 3.29, "asymmetry": 0.14}, "C2": {"Vzz_1e21_V_per_m2": -2.05, "asymmetry": 0.28}, "C3": {"Vzz_1e21_V_per_m2": 2.71, "asymmetry": 0.23}, "C4": {"Vzz_1e21_V_per_m2": 3.11, "asymmetry": 0.14}, "C5": {"Vzz_1e21_V_per_m2": -3.64, "asymmetry": 0.44}, "C6": {"Vzz_1e21_V_per_m2": 2.51, "asymmetry": 0.22}, "H1": {"Vzz_1e21_V_per_m2": 2.88, "asymmetry": 0.04, "isotope": "2H", "quadrupole_coupling_size_MHz": 0.199, "highest_NQR_line_MHz": 0.151}, "H2": {"Vzz_1e21_V_per_m2": 2.86, "asymmetry": 0.06, "isotope": "2H", "quadrupole_coupling_size_MHz": 0.198, "highest_NQR_line_MHz": 0.151}, "H3": {"Vzz_1e21_V_per_m2": 2.83, "asymmetry": 0.05, "isotope": "2H", "quadrupole_coupling_size_MHz": 0.196, "highest_NQR_line_MHz": 0.149}, "H4": {"Vzz_1e21_V_per_m2": 2.87, "asymmetry": 0.06, "isotope": "2H", "quadrupole_coupling_size_MHz": 0.198, "highest_NQR_line_MHz": 0.152}, "O": {"Vzz_1e21_V_per_m2": 11.9, "asymmetry": 0.22, "isotope": "17O", "quadrupole_coupling_size_MHz": 7.36, "highest_NQR_line_MHz": 2.19}, "S": {"Vzz_1e21_V_per_m2": -0.83, "asymmetry": 0.97, "isotope": "33S", "quadrupole_coupling_size_MHz": 1.39, "highest_NQR_line_MHz": 0.796}, "Br": {"Vzz_1e21_V_per_m2": 73.5, "asymmetry": 0.11, "Vzz_axis": "towards a neighbouring C", "isotope": "79Br", "quadrupole_coupling_size_MHz": 549, "highest_NQR_line_MHz": 275}}}, "structure": {"cell": {"a": 23.54, "b": 4.886, "c": 11.973, "beta": 117.96}, "sites": [["C", "8f", 0.0544, 0.2185, 0.4529], ["C", "8f", 0.0612, 0.0988, 0.3545], ["C", "8f", 0.1013, 0.3956, 0.5349], ["C", "8f", 0.1142, 0.1542, 0.3359], ["C", "8f", 0.1536, 0.4523, 0.515], ["C", "8f", 0.1611, 0.3341, 0.4171], ["H", "8f", 0.0126, 0.1784, 0.4658], ["H", "8f", 0.0966, 0.4877, 0.6123], ["H", "8f", 0.119, 0.0558, 0.2597], ["H", "8f", 0.2027, 0.3797, 0.4045], ["O", "8f", 0.0257, 0.2699, 0.6792], ["S", "4e", 0, 0.8774, 0.25], ["Br", "8f", 0.2159, 0.2983, 0.1279]], "relaxed_in": "r²SCAN+rVV10", "starting_structure": "a measured one from the Crystallography Open Database"}, "ground_state": {"method": "r²SCAN+rVV10", "program": "dft", "energy_above_hull_meV_per_atom": 268, "magnetic_order": "none"}, "notes_on_the_results": {"notes": ["Among the atoms of Br, Vzz lies along 2 different directions.", "By Löwdin's projections, Br's p orbital along the axis of Vzz holds 1.20 electrons, and the two across it 1.94 each on average. These counts move charge from anions to cations, so they compare only between sites with like neighbours, and to about 0.03 electron. In our tests such counts followed large changes of a gradient, but not always those of about 10%.", "Where the asymmetry is near 1, Vzz's sign and axis say little.", "The remaining notes are on the crystal's structure and ground state.", "Its volume ends 7% smaller than in the measured structure from which it began. The calculation leaves out thermal and zero-point expansion."]}, "run_times": {"this_property": ["r²SCAN+rVV10 single point with electric field gradients (50 atoms, 64 k-points): 18 s on 16 vCPUs (AMD EPYC).", "r²SCAN+rVV10 single point (50 atoms, 64 k-points): 27 s on 16 vCPUs (AMD EPYC).", "Together these used 12 vCPU-minutes."]}}